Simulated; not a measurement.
{"formula": "SrGe2", "space_group": "P-3m1", "property": "relaxed structure and ground state", "method": {"name": "AM05", "program": "VASP 6.6.1", "in_general": "The crystal is relaxed with density functional theory in VASP, a plane-wave PAW code, using AM05, a GGA functional, with spin. DFT starts from a learned potential's guess (PET-MAD or PET-OMat) where that lies near the starting structure, and from the starting structure too where the guess goes far. A few collinear magnetic orders are tried wherever a moment survives, and the relaxation keeps the starting symmetry unless such an order lowers it. All this is at 0 K, for perfectly ordered crystals, without zero-point energy, spin–orbit coupling, a Hubbard U or long-range dispersion forces. VASP gives the energies, forces and stresses, and our own optimiser moves the atoms and the cell, with the stress corrected for the finite cutoff."}, "values": {"volume_Å3_per_atom": 24.82, "density_g_per_cm3": 5.19, "formation_energy_eV_per_atom": -0.498, "band_gap_eV": 0.0, "magnetic_order": "none"}, "structure": {"cell": {"a": 4.112, "c": 5.085}, "sites": [["Sr", "1a", 0, 0, 0], ["Ge", "2d", "1/3", "2/3", 0.4042]], "relaxed_in": "AM05", "starting_structure": "a measured one from the Crystallography Open Database", "before_relaxation": {"space_group": "P-3m1", "cell": {"a": 4.104, "c": 5.165}, "sites": [["Sr", "1a", 0, 0, 0], ["Ge", "2d", "1/3", "2/3", 0.406]]}}, "measured": ["Measured at an unlisted temperature: a = 4.104 Å and c = 5.165 Å (Zeitschrift für Naturforschung B 34, 524, 1979; COD 7221212). That crystal was made under high pressure. The relaxed volume is 1.2% smaller. In the measured cell, the relaxed fractional coordinates put every atom within 0.01 Å of its measured place."], "notes_on_the_results": {"notes": ["Relaxed SrGe₂: space group P-3m1, 3 atoms in the primitive cell, 24.82 Å³ per atom, 5.19 g/cm³", "Neighbours: Sr has 6 Ge at 3.14 Å [octahedron, angles 82 to 98°]. Ge has 3 Ge at 2.57 Å and 3 Sr at 3.14 Å.", "Formation energy: −0.498 eV per atom, from fcc Sr (space group Fm-3m) and Ge (space group Fd-3m).", "Magnetism: no moments survive from a start with parallel spins.", "Band gap (AM05): none, as the valence and conduction bands overlap, by at least 0.51 eV. The density of states at the Fermi level, averaged over about 0.1 eV, is 0.15 per eV per atom."]}, "run_times": {"this_calculation": ["VASP, AM05 single point (3 atoms, 72 k-points, spin-polarised, light settings): 18 s on 16 vCPUs (AMD EPYC).", "The learned potential PET-OMat, finite-difference Hessian to precondition DFT's relaxation, 3 runs (3 atoms): 7 to 14 s each on 4 vCPUs (Intel Xeon), summing to 30 s.", "VASP, AM05 relaxation, 3 runs (3 atoms): from 33 s (288 k-points, 4 steps) to 5.6 min (1,764 k-points, 4 steps) on 16 vCPUs, summing to 6.9 min.", "VASP, AM05 single point with band energies (3 atoms, 800 k-points, bands at 845 k-points): 97 s on 16 vCPUs (AMD EPYC).", "Together these used 2.4 vCPU-hours."]}}